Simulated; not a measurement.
{"formula": "CsGdMnS3", "space_group": "Cmcm", "property": "magnetic ground state among collinear orders", "method": {"name": "r²SCAN+rVV10", "program": "dft", "known_error": "On insulators without a U in our tests, it told rightly whether a magnet has a net moment or is an antiferromagnet in 124 of 135, missed measured ordered moments by 0.4 μB on average, and gave an order to 9 of 22 that really have none. Its competing phases and elements may have used any of our builds. Put on one zero, their energies agreed within 0.13 meV per atom in nine of ten, but about one magnetic run in fifty ended in another state."}, "notes": ["The moments are spins alone, and a site's is that within a sphere whose radius is about 0.4 of its atom's shortest bond.", "A label such as S2 counts that element's sites, in the structure's order.", "Without a U, the gap in r²SCAN+rVV10 of a compound with moments on an open d shell can be several times too narrow."], "caution": "Some of these results are doubtful; see the notes after them.", "values": {"magnetic_order": "antiferromagnetic", "kind_of_order_is_decided_in_this_method": true, "net_moment_μB_per_formula_unit": 0.0, "site_moments_μB": {"Gd": [6.96, -6.96], "Mn": [4.0, -4.0], "S2": [0.04, -0.04]}, "list_of_orders": [{"order": "the ground state's order (spins opposed in all of the Mn–Mn pairs at 4.09 Å, none at 5.52 Å, half of the Gd–Mn pairs at 3.44 Å and half at 7.48 Å)", "energy_meV_per_magnetic_atom": -50}, {"order": "spins opposed in all of the Mn–Mn pairs at 4.09 Å, all at 5.52 Å, half of the Gd–Mn pairs at 3.44 Å and all at 7.48 Å", "energy_meV_per_magnetic_atom": -42}, {"order": "spins opposed in all of the Mn–Mn pairs at 4.09 Å, all at 5.52 Å, half of the Gd–Mn pairs at 3.44 Å and none at 7.48 Å", "energy_meV_per_magnetic_atom": -42}, {"order": "Gd opposed to Mn (spins opposed in none of the Mn–Mn pairs at 4.09 Å, none at 5.52 Å, all of the Gd–Mn pairs at 3.44 Å and all at 7.48 Å)", "energy_meV_per_magnetic_atom": -23}, {"order": "parallel spins", "energy_meV_per_magnetic_atom": 0}]}, "structure": {"cell": {"a": 4.063, "b": 15.219, "c": 10.741}, "sites": [["Cs", "4c", 0, 0.2629, 0.25], ["Gd", "4a", 0, 0, 0], ["Mn", "4c", 0, 0.5406, 0.25], ["S", "4c", 0, 0.9521, 0.25], ["S", "8f", 0, 0.3831, 0.5594]], "relaxed_in": "r²SCAN+rVV10", "starting_structure": "a calculated one from the Open Quantum Materials Database"}, "ground_state": {"method": "r²SCAN+rVV10", "program": "dft", "energy_above_hull_meV_per_atom": 0}, "notes_on_the_results": {"notes": ["By their coarse meshes of k-points, the list's energies can be several meV off.", "Mn spins are opposed in all of the Mn–Mn pairs at 4.06 Å and in none at 5.51 Å. Gd spins are opposed in all of the Gd–Gd pairs at 4.06 Å and in all at 5.37 Å.", "This is the lowest state found from ten collinear starts. The list's distances and energies, per Gd or Mn atom, are from rougher runs with fewer k-points, on the structure relaxed from parallel spins. With the two compared states relaxed and with the full k-points, this state lies 51 meV per Gd or Mn atom below parallel spins. The list leaves out further states, from −30 up."]}}